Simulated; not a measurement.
{"formula": "NaCa2TcH6", "space_group": "Fm-3m", "property": "effective masses", "method": {"name": "r²SCAN without spin–orbit coupling or phonons, as the bare bands' conductivity masses, averaged over each edge's carriers at 300 K", "program": "The DFT code and BoltzTraP2 26.3.1", "known_error": "We have no test on bands as narrow as its holes', whose masses depend strongly on the functional, and whose real carriers often hop as small polarons, while in our tests the electrons' masses of 12 semiconductors were 8% off HSE06's."}, "notes": ["The distance to the next band is the least at one k-point, among the states within 0.1 eV of the edge.", "The remaining notes are on the crystal's structure and ground state.", "The gap in r²SCAN is typically 20 to 30% too narrow, by our tests."], "caution": "Some of these results are doubtful; see the notes after them.", "values": {"electron_mass_mₑ": 1.0, "electron_density_of_states_mass_mₑ": 2.1, "effective_density_of_conduction_states_at_300_K_per_cm3": 7.6e+19, "conduction_bottom_at": "X", "distance_to_the_next_conduction_band_eV": 0.63, "hole_mass_mₑ": 4.6, "hole_density_of_states_mass_mₑ": 19, "effective_density_of_valence_states_at_300_K_per_cm3": 2.1e+21, "valence_top_at": "W", "distance_to_the_next_valence_band_eV": 0.0}, "structure": {"cell": {"a": 7.551}, "sites": [["Na", "4a", 0, 0, 0], ["Ca", "8c", 0.25, 0.25, 0.25], ["Tc", "4b", 0.5, 0.5, 0.5], ["H", "24e", 0.268, 0, 0]], "relaxed_in": "r²SCAN", "starting_structure": "a calculated one from the Open Quantum Materials Database"}, "ground_state": {"method": "r²SCAN", "program": "dft", "energy_above_hull_meV_per_atom": 0, "magnetic_order": "none"}, "notes_on_the_results": {"notes": ["With spin–orbit coupling the valence top is at X, so the holes' masses may differ from these."]}, "run_times": {"this_property": ["r²SCAN single point with band energies, 3 runs (10 atoms, 5×5×5 k-mesh): from 5 s (bands at 29 k-points) to 13 s (bands at 126 k-points) on 4 vCPUs, summing to 29 s.", "r²SCAN single point with band energies, 2 runs (10 atoms, 5×5×5 k-mesh, bands at 320 k-points): 6 s each on 16 vCPUs (AMD EPYC).", "BoltzTraP2, band interpolation and Boltzmann transport (10 atoms, 4 bands, 301 irreducible k-points): 9 s on 4 vCPUs (AMD EPYC).", "Together these used 5.7 vCPU-minutes."]}}